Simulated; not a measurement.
{"formula": "LaYb4O(BO3)3", "space_group": "Cm", "property": "spin–orbit splittings at the band edges", "method": {"name": "r²SCAN with spin–orbit coupling", "program": "dft", "known_error": "In our tests on 11 semiconductors with no atom heavier than tellurium, r²SCAN's split-off energies were typically 5% under the measured ones (in Carrier and Wei, arXiv:cond-mat/0403409), while its gaps are usually too narrow, and its spin splittings have had only one test against measurement (Sakano et al., arXiv:1205.3005)."}, "notes": ["The bands, and so the gap, were made self-consistent with spin–orbit coupling, with no atom moved.", "The remaining notes are on the crystal's structure and ground state.", "r²SCAN binds trivalent Yb too weakly, by about 0.6 eV for each Yb atom beyond its usual error, and divalent YbCl₂ by 0.4, in our tests against measurement.", "r²SCAN puts ytterbium's filled 4f states too high, so the real gap may be much wider than r²SCAN's."], "values": {"r²SCAN_gap_without_the_coupling_eV": 0.07, "r²SCAN_gap_with_the_coupling_eV": 0.0}, "structure": {"cell": {"a": 8.161, "b": 16.042, "c": 3.66, "beta": 101.53}, "sites": [["La", "2a", -0.0027, 0, -0.0072], ["Yb", "4b", 0.1447, 0.3864, 0.3251], ["Yb", "4b", 0.2689, 0.1802, 0.6593], ["B", "2a", 0.3859, 0, 0.7005], ["B", "4b", 0.4531, 0.3035, 0.085], ["O", "2a", 0.2134, 0, 0.6065], ["O", "2a", 0.8141, 0, 0.4085], ["O", "4b", 0.0956, 0.1494, 0.0831], ["O", "4b", 0.2996, 0.3293, 0.8832], ["O", "4b", 0.4634, 0.2295, 0.2786], ["O", "4b", 0.471, 0.075, 0.7488]], "relaxed_in": "r²SCAN", "starting_structure": "a guess, made by putting other elements into another crystal's structure, and relaxing or resizing it with learned potentials"}, "ground_state": {"method": "r²SCAN", "program": "dft", "energy_above_hull_meV_per_atom": 54, "magnetic_order": "none"}, "notes_on_the_results": {"notes": ["With the coupling any gap is under 0.05 eV in this functional, so there are no band edges to tell of.", "The remaining notes are on the crystal's structure and ground state.", "Spin–orbit coupling takes the ground state's density of states at the Fermi level from 0.00 to 1.49 per eV per atom."]}, "run_times": {"this_property": ["r²SCAN+SOC single point with band energies (18 atoms, 108 k-points, with a search for the band edges over many further k-points): 77 s on 16 vCPUs (AMD EPYC)."]}}